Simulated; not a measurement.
{"formula": "MoSiP3O11", "space_group": "R-3c", "property": "effective masses", "method": {"name": "r²SCAN+U without spin–orbit coupling or phonons, as the bare bands' conductivity masses, averaged over each edge's carriers at 300 K", "program": "The DFT code and BoltzTraP2 26.3.1"}, "notes": ["A carrier's mass is the harmonic mean over directions.", "The distance to the next band is the least at one k-point, among the states within 0.1 eV of the edge.", "The moments are held in their order, which a real crystal may have lost at 300 K. Another order, even of nearly the same energy, can halve or double a heavy mass.", "Values are capped at 50 mₑ. A heavier mass is only rough, and the interpolation's noise can make it far too light.", "These masses can depend strongly on the U, and with the same U two codes differed by a quarter in one of our tests. Real carriers in such a crystal may hop as small polarons, which are left out.", "Coordinates of k are in the reciprocal axes of the conventional cell.", "The remaining notes are on the crystal's structure and ground state.", "The gap in r²SCAN+U may be too narrow, but a U on Mo or W can also open a gap in a crystal that is really a metal.", "r²SCAN+U can choose the wrong magnetic order, or give one to a crystal that really has none."], "caution": "Some of these results are doubtful; see the notes after them.", "values": {"electron_mass_mₑ": 18, "electron_masses_by_direction_mₑ": {"in the ab plane": 14, "along c": "over 50"}, "electron_density_of_states_mass_mₑ": 18, "effective_density_of_conduction_states_at_300_K_per_cm3": 1.9e+21, "conduction_bottom_at": "zone-boundary point k = (0, 0.5, 1)", "distance_to_the_next_conduction_band_of_its_spin_eV": 0.0, "hole_mass_mₑ": "over 50", "hole_masses_by_direction_mₑ": {"in the ab plane": "over 50", "along c": "over 50"}, "hole_density_of_states_mass_mₑ": 25, "effective_density_of_valence_states_at_300_K_per_cm3": 3.2e+21, "valence_top_at": "zone-boundary point k = (0, 0.5, 1)", "distance_to_the_next_valence_band_of_its_spin_eV": 0.0}, "structure": {"cell": {"a": 8.463, "c": 40.173}, "sites": [["Mo", "12c", 0, 0, 0.1593], ["Si", "12c", 0, 0, 0.0395], ["P", "36f", 0.0044, 0.3007, 0.214], ["O", "6b", 0, 0, 0], ["O", "18e", 0.218, 0, 0.25], ["O", "36f", 0.0438, 0.1983, 0.553], ["O", "36f", 0.0736, 0.2228, 0.8728], ["O", "36f", 0.0945, 0.2329, 0.1905]], "relaxed_in": "r²SCAN+U (U = 2.7 eV on Mo)", "starting_structure": "a measured one from the Crystallography Open Database"}, "ground_state": {"method": "r²SCAN+U", "program": "dft", "energy_above_hull_meV_per_atom": 0, "magnetic_order": "antiferromagnetic", "kind_of_order_is_decided_in_this_method": false}, "notes_on_the_results": {"notes": ["Electrons, whose edge lies at the zone-boundary point k = (0, 0.5, 1): 13.7 mₑ in the ab plane and 50 along c, with a harmonic mean of 18.1. Their density-of-states mass, with all bands and valleys, is 17.6 mₑ. At the edge's own wavevector, the next band of its spin lies 0.03 eV higher. Among the states within 0.1 eV of the edge, that vertical distance falls to zero.", "Holes, whose edge lies at the zone-boundary point k = (0, 0.5, 1): 85 mₑ in the ab plane and 220 along c, with a harmonic mean of 110. Their density-of-states mass, with all bands and valleys, is 25.2 mₑ. At the edge's own wavevector, the next band of its spin lies 0.01 eV lower. Among the states within 0.1 eV of the edge, that vertical distance falls to zero.", "The remaining notes are on the crystal's structure and ground state.", "The magnetic order is undecided, since the lowest states are too close to rank with confidence.", "The gap depends on the order: in r²SCAN+U and on the same k-points, another state, with a net moment of 1.5 μB per formula unit, has a gap that is 0.11 eV narrower."], "on_the_method": {"known_error": "We have no test on magnets or on bands as narrow as its electrons' and holes', whose masses depend strongly on the functional and the U, and whose real carriers often hop as small polarons."}}, "run_times": {"this_property": ["r²SCAN+U single point with band energies, 9 runs (64 atoms, 49 k-points, spin-polarised): from 40 s (bands at 1 k-point) to 9.4 min (bands at 160 k-points) on 16 vCPUs (AMD EPYC), summing to 42 min.", "BoltzTraP2, band interpolation and Boltzmann transport (64 atoms, 36 bands, 146 irreducible k-points): 13 s on 4 vCPUs (AMD EPYC).", "Together these used 11 vCPU-hours."]}}